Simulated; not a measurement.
{"formula": "TlAlF4", "space_group": "C2/c", "property": "Seebeck coefficient against doping and temperature", "of": {"carriers": "holes"}, "method": {"name": "Boltzmann equation at a constant relaxation time, on HSE06's bands with spin–orbit coupling, as our own script fitted them to its levels and r²SCAN's", "program": "The DFT code and BoltzTraP2 26.3.1", "known_error": "In our only tests with gaps over 1 eV in r²SCAN, on three oxides and TiCoSb, whose gaps reach 2.2 eV, it fell short of all 14 measured coefficients, typically by a third."}, "notes": ["BoltzTraP2 interpolated the bands from 594 k-points that symmetry leaves distinct, and misses further points near the edges by about 2 meV.", "Each mass is that of one parabolic band with as many holes and the same conductivity or Seebeck coefficient.", "While one sign of carrier conducts, the coefficient depends on how the relaxation time changes with energy, and not on its length. The second set of values has scattering in proportion to the density of states, which in doped crystals missed measurements by more, nearly always falling short, and sometimes had the wrong sign.", "Doping only moves the Fermi level in the static crystal's bands, which is crude at 10²¹ per cm³. Phonon drag and polarons are left out, and whether the crystal can be so doped or so heated isn't calculated.", "The remaining notes are on the crystal's structure and ground state.", "Without spin–orbit coupling, the gap in r²SCAN of a halide of Tl or Pb is typically about 10% too narrow.", "With spin–orbit coupling a gap in r²SCAN is usually too narrow, so it needn't be nearer the real one than the gap without."], "caution": "Some of these results are doubtful; see the notes after them.", "structure": {"cell": {"a": 13.588, "b": 5.071, "c": 5.097, "beta": 111.46}, "sites": [["Tl", "4e", 0, 0.2383, 0.25], ["Al", "4c", 0.25, 0.25, 0], ["F", "8f", 0.1126, 0.3133, 0.8568], ["F", "8f", 0.2291, 0.0375, 0.2662]], "relaxed_in": "r²SCAN", "starting_structure": "a calculated one from the Materials Project"}, "values": {"net_doping_per_cm3": [1e+18, 1e+19, 1e+20, 1e+21], "seebeck_coefficient_microvolt_per_K": {"300 K": [801, 603, 405, 209], "600 K": [843, 645, 446, 245], "900 K": [856, 658, 459, 258]}, "seebeck_coefficient_with_scattering_by_density_of_states_microvolt_per_K": {"300 K": [795, 597, 399, 211], "600 K": [877, 679, 481, 284], "900 K": [904, 706, 507, 307]}, "seebeck_coefficient_by_axis_microvolt_per_K": {"best conducting": {"300 K": [796, 598, 400, 207], "600 K": [846, 648, 450, 249], "900 K": [862, 663, 464, 263]}, "second": {"300 K": [821, 622, 424, 221], "600 K": [843, 645, 446, 242], "900 K": [851, 652, 454, 251]}, "third": {"300 K": [746, 547, 349, 147], "600 K": [785, 586, 387, 186], "900 K": [805, 607, 408, 207]}}, "conductivity_over_relaxation_time_1e18_per_ohm_m_s": {"300 K": [0.0049, 0.049, 0.49, 5.0], "600 K": [0.0051, 0.051, 0.51, 5.1], "900 K": [0.005, 0.05, 0.5, 4.9]}, "conductivity_over_relaxation_time_by_axis_1e18_per_ohm_m_s": {"best conducting": {"300 K": [0.009, 0.09, 0.9, 9.1], "600 K": [0.0094, 0.094, 0.94, 9.5], "900 K": [0.0094, 0.094, 0.94, 9.4]}, "second": {"300 K": [0.0047, 0.047, 0.48, 5.2], "600 K": [0.0053, 0.053, 0.53, 5.4], "900 K": [0.0051, 0.051, 0.51, 5.1]}, "third": {"300 K": [0.00082, 0.0082, 0.081, 0.72], "600 K": [0.00053, 0.0053, 0.053, 0.48], "900 K": [0.0004, 0.004, 0.04, 0.37]}}, "fermi_level_below_the_valence_band_top_eV": {"300 K": [-0.18, -0.12, -0.06, 0.01], "600 K": [-0.4, -0.28, -0.16, -0.03], "900 K": [-0.63, -0.45, -0.28, -0.09]}, "conductivity_mass_in_electron_masses": {"300 K": [5.8, 5.8, 5.8, 5.6], "600 K": [5.5, 5.5, 5.5, 5.5], "900 K": [5.7, 5.7, 5.7, 5.7]}, "seebeck_mass_in_electron_masses": {"300 K": [11, 11, 11, 10], "600 K": [7.5, 7.5, 7.5, 7.0], "900 K": [5.5, 5.5, 5.5, 5.2]}, "highest_power_factor_over_relaxation_time_1e10_W_per_m_K2_s": {"300 K": 22, "600 K": 31, "900 K": 33}, "doping_at_that_power_factor_per_cm3": {"300 K": 1e+21, "600 K": 1e+21, "900 K": 1e+21}, "seebeck_coefficient_at_that_power_factor_microvolt_per_K": {"300 K": 209, "600 K": 245, "900 K": 258}, "gap_of_these_bands_eV": 5.26}, "ground_state": {"method": "r²SCAN", "program": "dft", "energy_above_hull_meV_per_atom": 0, "magnetic_order": "none"}, "notes_on_the_results": {"notes": ["The holes are so heavy that they may hop rather than move in bands, which the calculation assumes.", "The bands are r²SCAN's, corrected by a fit to HSE06's own levels at 48 k-points. Near the edges the fit misses a point that is left out of it by about 1 meV, on average.", "The bands have a gap of 5.26 eV, against a gap of 4.67 eV in r²SCAN with spin–orbit coupling.", "Within 0.3 eV of their top, the valence bands have maxima at the zone-boundary point k = (1, 0, 0) (one valley). Here k is in the reciprocal axes of the conventional cell. Valleys with a barrier of under 15 meV between them count as one.", "The values without an axis are for grains of all orientations side by side. In so low a symmetry the axes are the conductivity's principal ones, which are found anew at each doping and temperature. It can conduct under 5% as well along the third as it does at best, so the coefficient there is of little use.", "The highest power factor is sought among the dopings of 10¹⁷ to 10²¹ per cm³ that give the coefficient the carriers' own sign, and leave the Fermi level within 0.5 eV of the gap. At 300, 600 and 900 K it is still rising at one of those limits."]}, "run_times": {"this_property": ["r²SCAN+SOC single point with band energies, 8 runs (12 atoms, 60 k-points): from 8 s (bands at 12 k-points) to 28 s (bands at 115 k-points) on 16 vCPUs (AMD EPYC), summing to 2.3 min.", "Gaussian-process model of a hybrid's correction to the bands, 3 runs: 1 to 2 s each on 4 vCPUs (AMD EPYC), summing to 5 s.", "HSE06+SOC single point with band energies, 2 runs (12 atoms, 30 k-points, light settings): 36 s (bands at 16 k-points) and 60 s (bands at 20 k-points) on 16 vCPUs (AMD EPYC).", "BoltzTraP2, band interpolation and Boltzmann transport (12 atoms, 4 bands, 594 irreducible k-points): 6 s on 4 vCPUs (AMD EPYC).", "BoltzTraP2, band interpolation and search for valleys (12 atoms, 4 bands, 594 irreducible k-points): 5 s on 4 vCPUs (AMD EPYC).", "Together these used 63 vCPU-minutes."]}}